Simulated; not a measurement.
{"formula": "K6OS2", "space_group": "P2_1/c", "property": "relaxed structure and formation energy", "method": {"name": "r²SCAN+rVV10", "program": "dft"}, "notes": ["The hull is built from a list of measured and predicted phases of these elements, in the same method. Most of those were relaxed by a learned potential and then loosely by DFT, which in a few left the potential's cell as it was.", "A label such as K1 counts that element's sites, in the structure's order.", "The formation energy is relative to bcc K, O₂ molecules and orthorhombic S₈.", "Our list of phases has no other structure of this formula, so none was compared.", "The gap in r²SCAN+rVV10 is typically 20 to 30% too narrow, by our tests."], "structure": {"cell": {"a": 6.328, "b": 8.52, "c": 11.252, "beta": 119.19}, "sites": [["K", "4e", 0.1657, 0.0355, 0.2493], ["K", "4e", 0.1823, 0.7175, 0.057], ["K", "4e", 0.3796, 0.1401, 0.0482], ["O", "2a", 0, 0, 0], ["S", "4e", 0.2913, 0.1049, 0.7286]], "relaxed_in": "r²SCAN+rVV10", "before_relaxation": {"source": "a calculated one from the Alexandria database", "space_group": "P2_1/c", "cell": {"a": 7.101, "b": 8.338, "c": 11.97, "beta": 123.3}, "sites": [["K", "4e", 0.1224, 0.0451, 0.239], ["K", "4e", 0.1983, 0.7143, 0.0603], ["K", "4e", 0.3578, 0.143, 0.057], ["O", "2a", 0, 0, 0], ["S", "4e", 0.275, 0.1014, 0.7417]]}}, "values": {"formation_energy_eV_per_atom": -1.191, "energy_above_hull_meV_per_atom": 61, "cohesive_energy_eV_per_atom": 2.81, "band_gap_eV": 1.34, "gap_is_direct": false, "least_direct_gap_eV": 1.37, "density_g_per_cm3": 1.97, "volume_Å3_per_atom": 29.42, "magnetic_order": "none", "dimensions_of_bonding": 3, "is_polar": false, "nearest_neighbours_Å": {"K–O": 2.49, "K–S": 3.15}, "neighbours": {"K1": "1 O at 2.49 Å, 3 S (1 at 3.20, 1 at 3.25 and 1 at 3.53 Å) and 2 K at 3.28 and 3.50 Å [KOS₃, with angles of 84 to 138°]", "K2": "1 O at 2.61 Å, 3 S (1 at 3.23, 1 at 3.29 and 1 at 3.37 Å) and 1 K at 3.38 Å [KOS₃, with angles of 86 to 160°]", "K3": "1 O at 2.49 Å, 3 S (1 at 3.15, 1 at 3.20 and 1 at 3.37 Å) and 3 K (1 at 3.28, 1 at 3.29 and 1 at 3.38 Å) [KOS₃, with angles of 91 to 138°]", "O": "6 K (4 at 2.49 and 2 at 2.61 Å) [OK₆ octahedron, angles 82 to 98°]", "S": "9 K at 3.15 to 3.53 Å"}, "lowest_mixture_of_other_formulas": [{"formula": "K2S", "space_group": "Fm-3m", "share_of_atoms": 0.667, "formation_energy_eV_per_atom": -1.27, "structure_is_from": "the Materials Project"}, {"formula": "K2O", "space_group": "Fm-3m", "share_of_atoms": 0.333, "formation_energy_eV_per_atom": -1.214, "structure_is_from": "the Materials Project"}], "energy_above_that_mixture_meV_per_atom": 61}, "notes_on_the_results": {"notes": ["DFT reaches this structure both by itself and after a learned potential has taken the relaxation's first steps. No distortion of lower symmetry was looked for, except any that an order of spins or orbitals brings, so the crystal may be unstable against one.", "No moments survive from a start with parallel spins.", "The band gap is indirect, from the zone-boundary point k = (0.5, 0, 0) to Γ. The least direct gap lies at Γ. Here k is in the reciprocal axes of the conventional cell."], "on_the_method": {"known_error": "On compounds with a large volume per atom in our tests, it missed measured formation enthalpies by 0.06 eV per atom and volumes by 1.7% on average. Its competing phases and elements may have used any of our builds. Put on one zero, their energies agreed within 0.13 meV per atom in nine of ten, but about one magnetic run in fifty ended in another state."}}, "run_times": {"relaxation_and_ground_state": ["The learned potential PET-MAD, first guess at the structure, which DFT may not use (18 atoms): 11 s on 4 vCPUs (Intel Xeon).", "r²SCAN+rVV10 single point, 3 runs (18 atoms): from 5 s to 20 s (both of those: 24 k-points, spin-polarised) on 16 vCPUs, summing to 42 s.", "r²SCAN+rVV10 relaxation, 3 runs (18 atoms): from 6 s (12 k-points, 2 steps) to 22 s (24 k-points, 6 steps) on 16 vCPUs (Intel Xeon), summing to 42 s.", "r²SCAN+rVV10 single point with band energies, 2 runs (18 atoms, 24 k-points): 13 s (bands at 57 k-points) and 13 s (bands at 20 k-points) on 16 vCPUs (Intel Xeon).", "Together these used 30 vCPU-minutes."]}}